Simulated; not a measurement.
{"material": "amorphous Hf₅₈Al₄₂ oxynitride with 7% N", "nominal_atomic_percent": {"Al": 15.39, "Hf": 21.25, "N": 4.44, "O": 58.93}, "how_its_cells_were_made": "The learned potential PET-MAD-S 1.6 cooled 6 melts of about 101 atoms (starting temperature 3700 to 4400 K) at 81 to 97 K/ps, with its pressure corrected to DFT's, to 45% of their starting temperature, and then to 300 K in a few ps. VASP, in r²SCAN+rVV10 without spin, then relaxed each glass's atoms and volume at 0 K. Springs kept the hot anions from pairing. So fast a quench leaves more disorder than a real glass has, and the composition may really crystallise or unmix.", "cell": "Number 4 of 6. One cell's values scatter about the glass's.", "atoms_in_the_cell": {"Al": 15, "Hf": 22, "N": 5, "O": 59}, "structure": {"method": "A learned potential's quench, last relaxed in r²SCAN+rVV10 by our DFT code.", "cubic_cell_side_angstrom": 10.619, "positions_angstrom": {"Al": [[8.67, 0.11, 0.59], [8.07, 5.77, 6.15], [5.75, 1.71, 7.32], [1.15, 0.14, 0.65], [6.73, 2.0, 2.03], [1.62, 8.39, 7.93], [6.15, 0.57, 9.85], [8.82, 3.23, 0.93], [4.84, 9.06, 8.65], [7.2, 9.5, 3.16], [2.83, 2.84, 10.27], [10.6, 6.24, 7.78], [0.1, 2.25, 3.31], [5.96, 3.42, 10.37], [10.39, 4.1, 5.69]], "Hf": [[0.46, 5.14, 2.55], [8.28, 3.48, 8.23], [5.48, 7.75, 0.46], [5.5, 3.89, 5.07], [1.32, 10.06, 3.43], [3.14, 1.55, 5.04], [2.78, 0.61, 8.27], [9.43, 9.43, 8.66], [4.66, 6.51, 7.13], [7.56, 1.42, 4.79], [9.07, 7.65, 1.31], [10.61, 0.9, 6.27], [2.27, 5.63, 10.2], [3.78, 4.28, 2.27], [2.59, 3.89, 7.46], [2.17, 6.28, 5.17], [7.52, 6.62, 9.15], [2.72, 7.62, 2.06], [6.09, 6.85, 4.02], [9.69, 8.15, 4.51], [7.2, 9.27, 6.3], [3.98, 9.07, 5.15]], "N": [[8.87, 5.53, 7.82], [6.23, 5.65, 5.96], [5.51, 7.26, 8.98], [4.23, 3.86, 0.34], [1.0, 5.15, 6.65]], "O": [[7.84, 7.67, 3.14], [5.35, 5.13, 3.31], [5.76, 1.59, 0.59], [0.26, 9.66, 5.13], [2.61, 5.79, 3.17], [5.95, 8.93, 4.47], [3.58, 4.85, 5.87], [8.1, 7.47, 5.62], [7.86, 9.45, 1.48], [9.85, 2.76, 6.88], [6.97, 2.86, 6.36], [6.81, 4.66, 9.24], [10.49, 7.99, 7.31], [7.74, 8.45, 8.03], [2.66, 7.69, 6.63], [8.92, 10.58, 6.99], [3.31, 10.56, 6.36], [1.82, 1.95, 6.83], [4.29, 7.05, 5.01], [9.5, 1.67, 4.51], [3.39, 10.58, 3.83], [1.91, 4.17, 1.31], [9.41, 5.81, 1.77], [3.52, 5.43, 8.42], [0.66, 0.94, 2.15], [6.54, 2.22, 8.87], [3.03, 9.19, 8.78], [9.22, 3.16, 9.86], [7.11, 3.62, 1.15], [3.59, 2.44, 8.67], [2.06, 9.46, 1.49], [10.31, 8.76, 2.68], [1.24, 1.25, 4.5], [2.35, 8.29, 4.0], [5.22, 8.64, 6.88], [0.76, 3.74, 4.2], [3.69, 6.78, 0.46], [1.65, 3.91, 9.34], [0.84, 10.27, 7.95], [1.19, 6.67, 1.15], [4.87, 7.78, 2.43], [6.32, 0.46, 6.14], [10.25, 10.22, 10.55], [7.22, 6.86, 0.54], [4.47, 2.5, 6.3], [8.44, 1.55, 1.49], [5.4, 9.57, 10.35], [6.68, 2.87, 3.72], [10.09, 3.39, 2.11], [7.88, 0.01, 9.64], [1.25, 6.87, 8.97], [0.31, 6.56, 4.25], [8.93, 4.78, 5.06], [9.26, 7.73, 9.91], [6.62, 0.56, 3.15], [3.89, 2.9, 3.71], [5.01, 0.3, 8.38], [2.15, 1.16, 10.28], [8.27, 9.88, 4.57]]}}, "density": {"method": "The volume that VASP's r²SCAN+rVV10 gave after the learned potential's quench.", "known_error": "It was 4% from the measured density (root mean square) in 45 oxide glasses and dense films.", "g_per_cm3": 7.41}, "thermal_conductivity": {"method": "Calculated by the harmonic theory of Allen and Feldman, in r²SCAN+rVV10 without spin, by our plane-wave PAW DFT code. That relaxed the cell's atoms again at its volume, to 0.003 eV/Å, and found its force constants by perturbation theory, at 500 eV and Γ. They were interpolated to 4×4×4 wavevectors, with the long-ranged forces of the Born charges. A mode's diffusivity sums its couplings to the others by the heat flux, and we gave that sum's delta function a Gaussian's standard deviation of 1.3 meV, which is four spacings of the lower half of the modes. The modes have Bose–Einstein statistics, and the structure is frozen at every temperature. Anharmonicity, the long free paths of sound waves, any electrons' heat and a film's interfaces are left out.", "known_error": "It usually reads low, and it failed its check on films. For about 55 bulk oxide glasses at room temperature, it gave a median 0.8 of the measured value, and 0.65 to 1.1 for eight in ten. About a quarter of those were measured as diffusivities, which we multiplied by our own heat capacities. For 19 oxide and nitride films the median was 0.8 too, but that range was 0.5 to 1.6, and it predicted the changes between one laboratory's films no better than assuming none. In–Zn and In–Ga–Zn oxides read 0.45 to 0.75, and no oxide of Hf or Zr could be checked. Other temperatures are nearly unchecked, and the cold values can be much lower still, as Si₃N₄'s was at 100 K.", "at_300_k_w_per_m_k": 0.828, "along_x_y_and_z_at_300_k_w_per_m_k": [0.777, 0.877, 0.83], "by_temperature_w_per_m_k": {"100 K": 0.355, "150 K": 0.516, "200 K": 0.65, "250 K": 0.752, "300 K": 0.828, "400 K": 0.926, "500 K": 0.981, "600 K": 1.01}}, "dielectric_response": {"method": "Perturbation theory in r²SCAN+rVV10 by our DFT code, on a shifted 2×2×2 mesh, with the ions' part from the harmonic modes at Γ. One soft mode can dominate that part in a cell.", "known_error": "These weren't themselves checked against measurements. In 356 oxide cells both constants were a median 2% above those of a method in VASP, whose static constant erred by about 25% against measured oxides. That one was 1.6 to 1.8 times too high for five of nine films with much La or Zr, and only 0.4 to 0.6 of the four highest measured constants, those of Nb₂O₅, SrTa₂O₆, LaLuO₃ and a bismuth borate.", "electronic_dielectric_constant": 3.98, "static_dielectric_constant": 14.5, "mean_born_charges_e": {"Al": 2.9, "Hf": 4.71, "N": -2.68, "O": -2.27}}, "run_times": ["r²SCAN+rVV10 relaxation, perturbation theory with a field and Allen–Feldman sums in our DFT code (101 atoms): 627 s on 16 vCPUs (AMD EPYC)."]}